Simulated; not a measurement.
{"formula": "Nb2SnC", "space_group": "P6_3/mmc", "property": "the elastic constants, and the bulk, shear and Young's moduli", "method": {"name": "small strains, starting from the crystal as relaxed in r²SCAN+D4", "program": "our DFT code", "run_in": "r²SCAN+D4", "as_run": ["Our DFT code strained the relaxed crystal, in r²SCAN+D4."], "in_general": "The cell is strained slightly along each independent direction, its atoms are relaxed, and the elastic constants are read from the stresses, in the ground state's own method and magnetic order. The moduli are Hill's means for a dense polycrystal at 0 K. They say how a perfect crystal gives at first, and nothing of when it yields or breaks. Our DFT code, VASP or ABINIT gives the forces and stresses, and our own scripts fit the constants to them. Outside our DFT code they also relax the atoms, and they correct VASP's stress for its cutoff."}, "notes": ["Our DFT code strained the relaxed crystal, in r²SCAN+D4."], "values": {"bulk_modulus_in_GPa": 175, "shear_modulus_in_GPa": 86, "Young's_modulus_in_GPa": 221}, "structure": {"cell": {"a": 3.256, "c": 13.762}, "sites": [["Nb", "4f", "1/3", "2/3", 0.5827], ["Sn", "2c", "1/3", "2/3", 0.25], ["C", "2a", 0, 0, 0]], "relaxed_in": "r²SCAN+D4", "starting_structure": "a calculated one from the Materials Project"}, "notes_on_the_results": {"notes": ["Elastic constants in GPa (atoms relaxed under strains of about 2%, x along a and y in the plane of a and b): C₁₁ = 267, C₁₂ = 106, C₁₃ = 139, C₃₃ = 274, C₄₄ = 109.", "A polycrystal, by Hill's mean: bulk modulus 175 GPa, shear modulus 85.8 GPa, Young's modulus 221 GPa, Poisson's ratio 0.29.", "A scan of these strained cells with the program dftd4 found no sharp step in D4."]}, "run_times": {"this_calculation": ["Our DFT code, r²SCAN+D4 relaxation in a fixed cell for the elastic constants, 5 runs (8 atoms, 2,205 k-points): from 12 s (3 steps) to 91 s (5 steps) on 16 vCPUs, summing to 3.7 min.", "dftd4, D4 dispersion coefficients under strain (8 atoms): 1 s on 4 vCPUs (AMD EPYC).", "Together these used 59 vCPU-minutes."]}}